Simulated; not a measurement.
{"formula": "CsRb2Sb2Br9", "space_group": "P-3m1", "property": "Bader charges", "method": {"name": "r²SCAN+rVV10, with Bader's analysis of the density", "program": "our DFT code", "known_error": "In our tests on over 100 crystals, our DFT code's and VASP's mean charges of an element differed by 0.01 e in the median, and by about 0.3 e at most, in perchlorates, where our DFT code's match a calculation with all the electrons."}, "notes": ["Sites are numbered by element in the order of the structure's list, and are given only where an element's atoms differ by 0.05 e or more.", "A Bader charge is not an oxidation state: in a salt it's usually smaller, and in an alloy it also counts how the atoms share the space.", "Our own script averages the atoms' charges, and gives any maximum of the density on a bond between two like atoms of a non-metal or metalloid to those atoms.", "The values leave out spin–orbit coupling.", "The remaining notes are on the crystal's structure and ground state.", "The gap of a halide in r²SCAN+rVV10 is typically 25 to 35% too narrow, by our tests.", "With spin–orbit coupling a gap in r²SCAN+rVV10 is usually too narrow, so it needn't be nearer the real one than the gap without."], "structure": {"cell": {"a": 7.782, "c": 9.584}, "sites": [["Cs", "1a", 0, 0, 0], ["Rb", "2d", "1/3", "2/3", 0.333], ["Sb", "2d", "1/3", "2/3", 0.8072], ["Br", "3e", 0.5, 0, 0], ["Br", "6i", 0.1673, 0.8327, 0.6568]], "relaxed_in": "r²SCAN+rVV10", "starting_structure": "a calculated one, made by putting other elements into a structure from the Materials Project or the Crystallography Open Database and relaxing it with the learned potential PET-OMat"}, "values": {"mean_charges_e": {"Cs": 0.87, "Rb": 0.89, "Sb": 1.4, "Br": -0.61}, "charges_of_unlike_sites_e": {"Br1": -0.65, "Br2": -0.58}, "mean_basin_volumes_Å3": {"Cs": 40.4, "Rb": 31.8, "Sb": 19.8, "Br": 39.9}}, "ground_state": {"method": "r²SCAN+rVV10", "program": "our DFT code", "energy_above_hull_meV_per_atom": 9, "magnetic_order": "none"}, "run_times": {"this_property": ["Our DFT code, r²SCAN+rVV10 single point with Bader charges (14 atoms, 100 k-points): 40 s on 4 vCPUs (Intel Xeon)."]}}